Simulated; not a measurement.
{"formula": "BiSbF8", "space_group": "P2_1/m", "property": "electric field gradients and quadrupole couplings", "method": {"name": "r²SCAN+rVV10", "program": "dft", "known_error": "In our tests on 74 crystals, 83 quadrupole couplings of various elements lay typically 10% from the measured ones, and within 25% four times in five, though small ones can be far off."}, "notes": ["The gradients are for atoms at rest. Vzz is the tensor's principal value of largest size. A coupling is the size of eQVzz/h, for the isotope's tabulated quadrupole moment Q (Stone, IAEA, INDC(NDS)-0833, 2021, and for Bi arXiv:2503.19488). A site's number counts its element's sites in the structure's order. The gradients are calculated with harder PAW data than usual, which can change the gradients at elements other than Bi by about a tenth.", "Spin–orbit coupling is left out, which can move the gradients at and beside Bi and Sb. In our tests it moved some heavy elements' by next to nothing, and Bi's in Bi₂Se₃ by over half.", "The remaining notes are on the crystal's structure and ground state.", "Without spin–orbit coupling, the gap in r²SCAN+rVV10 of a compound of Pb, Bi or Po can be far wider than the real one, as it is in PbTe and Bi₂Te₃.", "With spin–orbit coupling a gap in r²SCAN+rVV10 is usually too narrow, so it needn't be nearer the real one than the gap without."], "caution": "The crystal's structure or ground state is in some doubt; see the notes after the results.", "values": {"sites": {"Bi": {"Vzz_1e21_V_per_m2": 31.6, "asymmetry": 0.27, "Vzz_axis": "at 85° to its shortest bond (to F)", "isotope": "209Bi", "quadrupole_coupling_size_MHz": 323, "highest_NQR_line_MHz": 53.5}, "Sb": {"Vzz_1e21_V_per_m2": 3.88, "asymmetry": 0.32, "isotope": "121Sb", "quadrupole_coupling_size_MHz": 50.9, "highest_NQR_line_MHz": 15.0}, "F1": {"Vzz_1e21_V_per_m2": 15.5, "asymmetry": 0.16}, "F2": {"Vzz_1e21_V_per_m2": 17.1, "asymmetry": 0.03}, "F3": {"Vzz_1e21_V_per_m2": 15.8, "asymmetry": 0.16}, "F4": {"Vzz_1e21_V_per_m2": 16.9, "asymmetry": 0.05}, "F5": {"Vzz_1e21_V_per_m2": 8.1, "asymmetry": 0.55}, "F6": {"Vzz_1e21_V_per_m2": 15.7, "asymmetry": 0.14}}}, "structure": {"cell": {"a": 6.265, "b": 6.631, "c": 7.128, "beta": 105.08}, "sites": [["Bi", "2e", 0.0764, 0.25, 0.4198], ["Sb", "2e", 0.6902, 0.25, 0.8118], ["F", "2e", -0.0454, 0.25, 0.7208], ["F", "2e", 0.446, 0.25, -0.0863], ["F", "2e", 0.506, 0.25, 0.5545], ["F", "2e", 0.8831, 0.25, 0.0679], ["F", "4f", 0.1954, 0.5309, 0.6088], ["F", "4f", 0.2868, 0.4659, 0.1986]], "relaxed_in": "r²SCAN+rVV10", "starting_structure": "a guess, made by putting other elements into another crystal's structure, and relaxing or resizing it with learned potentials"}, "ground_state": {"method": "r²SCAN+rVV10", "program": "dft", "energy_above_hull_meV_per_atom": 0, "magnetic_order": "none"}, "notes_on_the_results": {"notes": ["By Löwdin's projections, Bi's p orbital along the axis of Vzz holds 0.37 electrons, and the two across it 0.42 each on average. These counts move charge from anions to cations, so they compare only between sites with like neighbours, and to about 0.03 electron. In our tests an imbalance of under 0.2 electron followed the gradient poorly.", "The remaining notes are on the crystal's structure and ground state.", "The crystal's relaxation moved far from the starting structure.", "An estimate puts this formula's other structure higher. It rests on a stored DFT result in the DFT code's r²SCAN+D4, shifted by a fit to the scale of the DFT code's r²SCAN+rVV10. Only the shift depends on a structure that a learned potential relaxed."]}, "run_times": {"this_property": ["r²SCAN+rVV10 single point with electric field gradients (20 atoms, 150 k-points, 800 eV cutoff): 28 s on 16 vCPUs (AMD EPYC).", "r²SCAN+rVV10 single point (20 atoms, 150 k-points): 18 s on 16 vCPUs (AMD EPYC).", "Together these used 12 vCPU-minutes."]}}